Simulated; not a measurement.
{"formula": "Y6AgIn2", "space_group": "P4_2/mnm", "property": "electric field gradients and quadrupole couplings", "method": {"name": "r²SCAN", "program": "dft", "known_error": "In our tests on 74 crystals, none a known magnet or with a U, 83 quadrupole couplings lay typically 10% from the measured ones, but small ones can be far off, and in four salts with nearly degenerate d orbitals Fe's Mössbauer splittings were mostly 1.6 to 3 times too large."}, "notes": ["The gradients are for atoms at rest. Vzz is the tensor's principal value of largest size. A coupling is the size of eQVzz/h, for the isotope's tabulated quadrupole moment Q (Stone, IAEA, INDC(NDS)-0833, 2021). A site's number counts its element's sites in the structure's order.", "Spin–orbit coupling is left out, which can move the gradients at and beside In. In our tests it moved some heavy elements' by next to nothing, and Bi's in Bi₂Se₃ by over half.", "The gradients are those of the magnetic state, whose order, uneven filling of the orbitals or slight distortion can give a site a gradient or an asymmetry that the structure's symmetry forbids. Where it makes a site's atoms differ, the largest is given. An NQR line leaves out the hyperfine field of that order, which would split it.", "The remaining notes are on the crystal's structure and ground state.", "r²SCAN can give a metal moments that are too large, or that the real one lacks, and can choose the wrong order."], "caution": "Some of these results are doubtful; see the notes after them.", "structure": {"cell": {"a": 10.011, "c": 5.077}, "sites": [["Y", "4f", 0.378, 0.378, 0], ["Y", "8i", 0.0253, 0.3162, 0], ["Ag", "2a", 0, 0, 0], ["In", "4g", 0.2944, 0.7056, 0]], "relaxed_in": "r²SCAN", "starting_structure": "a calculated one from the Alexandria database"}, "values": {"sites": {"Y1": {"Vzz_1e21_V_per_m2": 1.84, "asymmetry": 0.58}, "Y2": {"Vzz_1e21_V_per_m2": -1.66, "asymmetry": 0.52}, "Ag": {"Vzz_1e21_V_per_m2": -2.03, "asymmetry": 0.46}, "In": {"Vzz_1e21_V_per_m2": -2.93, "asymmetry": 0.71, "Vzz_axis": "along c", "isotope": "115In", "quadrupole_coupling_size_MHz": 54.8, "highest_NQR_line_MHz": 8.74}}}, "ground_state": {"method": "r²SCAN", "program": "dft", "energy_above_hull_meV_per_atom": 62, "magnetic_order": "ferromagnetic"}, "notes_on_the_results": {"notes": ["By Löwdin's projections, In's p orbital along the axis of Vzz holds 0.95 electrons, and the two across it 0.92 each on average. These counts move charge from anions to cations, so they compare only between sites with like neighbours, and to about 0.03 electron. In our tests an imbalance of under 0.2 electron followed the gradient poorly.", "At Y1, Y2 and Ag, a coarser mesh of k-points may change the gradient by up to a quarter, or by 0.04 × 10²¹ V/m² where it is small."]}, "run_times": {"this_property": ["r²SCAN single point with electric field gradients, 2 runs (18 atoms, spin-polarised): 59 s (180 k-points) and 1.9 min (400 k-points) on 16 vCPUs (AMD EPYC).", "r²SCAN single point (18 atoms, 180 k-points, spin-polarised): 75 s on 16 vCPUs (AMD EPYC).", "Together these used 65 vCPU-minutes."]}}